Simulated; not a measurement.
{"formula": "Ba2SrTaO6", "space_group": "C2/m", "property": "relaxed structure and formation energy", "method": {"name": "r²SCAN", "program": "dft", "known_error": "On oxides and halides in our tests, it missed measured formation enthalpies by 0.07 eV per atom and volumes by 1% on average. Its competing phases and elements may have used one too. Put on one zero, their energies agreed within 0.13 meV per atom in nine of ten, but about one magnetic run in fifty ended in another state."}, "notes": ["A learned potential took the relaxation's first steps, and DFT finished it. No distortion of lower symmetry was looked for, except any that an order of spins or orbitals brings, so the crystal may be unstable against one.", "The values with spin–orbit coupling rest on a further run, with no atom moved and the spins started along c. All the others leave it out.", "The hull is built from a list of measured and predicted phases of these elements, in the same method. Most of those were relaxed by a learned potential and then loosely by DFT, which in a few left the potential's cell as it was.", "In our tests the cohesive energies of 22 transition metals missed by 0.4 eV per atom on average, and a compound carries its elements' errors in proportion.", "The states at the Fermi level are averaged over about 0.1 eV.", "A label such as O1 counts that element's sites, in the structure's order.", "Through its 9 O, Ba shares faces with 1 Ba, 1 Sr and 2 Ta, edges with 4 Ba, 3 Sr and 1 Ta, and corners with 6 Ba and 1 Ta. Through its 6 O, Sr shares faces with 2 Ba, edges with 6 Ba, and corners with 6 Ta. Through its 6 O, Ta shares faces with 4 Ba, edges with 2 Ba, and corners with 2 Ba and 6 Sr.", "The formation energy is relative to bcc Ba, fcc Sr (ferromagnetic in r²SCAN, unlike the real metal; the moments lower that metal by about 8 meV per Sr atom), bcc Ta and O₂ molecules.", "Our list of phases has no other structure of this formula, so none was compared.", "r²SCAN can give a metal moments that are too large, or that the real one lacks, and can choose the wrong order."], "caution": "Some of these results are doubtful; see the notes after them.", "structure": {"cell": {"a": 10.536, "b": 6.101, "c": 6.205, "beta": 124.66}, "sites": [["Ba", "4i", 0.2458, 0, 0.7349], ["Sr", "2a", 0, 0, 0], ["Ta", "2d", 0, 0.5, 0.5], ["O", "4i", 0.2792, 0, 0.1965], ["O", "8j", 0.0478, 0.2709, 0.3276]], "relaxed_in": "r²SCAN", "before_relaxation": {"source": "a calculated one from the Alexandria database", "space_group": "C2/m", "cell": {"a": 10.656, "b": 6.17, "c": 6.262, "beta": 124.61}, "sites": [["Ba", "4i", 0.2458, 0, 0.7341], ["Sr", "2a", 0, 0, 0], ["Ta", "2d", 0, 0.5, 0.5], ["O", "4i", 0.2794, 0, 0.1971], ["O", "8j", 0.0473, 0.2712, 0.3269]]}}, "values": {"formation_energy_eV_per_atom": -2.987, "energy_above_hull_meV_per_atom": 79, "cohesive_energy_eV_per_atom": 6.07, "band_gap_eV": 0.0, "states_at_fermi_level_per_eV_per_atom": 0.64, "unenhanced_sommerfeld_coefficient_mJ_per_K2_per_mol_of_atoms": 1.5, "density_g_per_cm3": 6.47, "volume_Å3_per_atom": 16.41, "magnetic_order": "ferromagnetic", "kind_of_order_is_decided_in_this_method": false, "net_moment_μB_per_formula_unit": 1.0, "formation_energy_with_spin_orbit_eV_per_atom": -2.987, "band_gap_with_spin_orbit_eV": 0.0, "states_at_fermi_level_with_spin_orbit_per_eV_per_atom": 0.64, "dimensions_of_bonding": 3, "is_polar": false, "nearest_neighbours_Å": {"Ta–O": 1.99, "Sr–O": 2.44, "Ba–O": 2.68}, "neighbours": {"Ba": "9 O at 2.68 to 3.33 Å [3 more O at 3.51 to 3.55 Å]", "Sr": "6 O (4 at 2.44 and 2 at 2.46 Å) [SrO₆ octahedron, angles 85 to 95°]", "Ta": "6 O at 1.99 Å [TaO₆ octahedron]", "O1": "1 Ta at 1.99 Å, 1 Sr at 2.46 Å and 3 Ba (1 at 2.68 and 2 at 3.11 Å)", "O2": "1 Ta at 1.99 Å, 1 Sr at 2.44 Å and 3 Ba (1 at 2.73, 1 at 2.79 and 1 at 3.33 Å)"}, "shortest_distances_of_other_pairs_Å": {"Ba–Ta": 3.71, "Ba–Sr": 3.75}, "lowest_mixture_of_other_formulas": [{"formula": "Ba3SrTa2O9", "space_group": "P6_3/m", "share_of_atoms": 0.75, "formation_energy_eV_per_atom": -3.275, "structure_is_from": "the Materials Project"}, {"formula": "BaO2", "space_group": "I4/mmm", "share_of_atoms": 0.15, "formation_energy_eV_per_atom": -2.087, "structure_is_from": "the Materials Project"}, {"formula": "SrO", "space_group": "Fm-3m", "share_of_atoms": 0.1, "formation_energy_eV_per_atom": -2.976, "structure_is_from": "the Materials Project"}], "energy_above_that_mixture_meV_per_atom": 79}, "notes_on_the_results": {"notes": ["The magnetic order is undecided, since the lowest states are too close to rank with confidence.", "The crystal's carriers and moments are those of holes in its anions' p bands. A functional without exact exchange spreads such holes too far, and so can a hybrid on the same symmetric structure. A real crystal would probably trap them, on single anions or in bonds between two, and not be a magnetic metal."]}, "run_times": {"relaxation_and_ground_state": ["The learned potential PET-MAD, first guess at the structure, which DFT may not use (10 atoms): 20 s on 4 vCPUs (AMD EPYC).", "r²SCAN single point, 2 runs (10 atoms): 12 s (180 k-points, light settings) and 16 s (60 k-points, spin-polarised) on 4 vCPUs (AMD EPYC).", "r²SCAN single point, 17 runs (spin-polarised): from 8 s (10 atoms, 180 k-points, light settings) to 35 s (20 atoms, 256 k-points) on 16 vCPUs (AMD EPYC), summing to 4.3 min.", "r²SCAN relaxation, 2 runs (spin-polarised): 13 s (10 atoms, 6×6×6 k-mesh, 5 steps) and 34 s (20 atoms, 256 k-points, 4 steps) on 16 vCPUs (AMD EPYC).", "r²SCAN single point (20 atoms, 96 k-points, spin-polarised, light settings): 35 s on 16 vCPUs (AMD EPYC).", "r²SCAN single point with band energies, 3 runs (10 atoms, 8×8×8 k-mesh, spin-polarised): from 18 s (bands at 18 k-points) to 27 s (bands at 400 k-points) on 16 vCPUs, summing to 70 s.", "r²SCAN single point with density of states (10 atoms, 5×5×5 k-mesh, 10×10×10 k-mesh for the density of states, spin-polarised): 18 s on 16 vCPUs (AMD EPYC).", "r²SCAN+SOC single point with density of states (10 atoms, 5×5×5 k-mesh, 10×10×10 k-mesh for the density of states): 1.8 min on 16 vCPUs (AMD EPYC).", "Together these used 2.4 vCPU-hours."]}}